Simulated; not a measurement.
{"formula": "Hf2NbZn", "space_group": "P4/mmm", "property": "electric field gradients and quadrupole couplings", "method": {"name": "r²SCAN", "program": "dft", "known_error": "In our tests on 74 crystals, 83 quadrupole couplings of various elements lay typically 10% from the measured ones, and within 25% four times in five, though small ones can be far off."}, "notes": ["The gradients are for atoms at rest. Vzz is the tensor's principal value of largest size. A coupling is the size of eQVzz/h, for the isotope's tabulated quadrupole moment Q (Stone, IAEA, INDC(NDS)-0833, 2021).", "Spin–orbit coupling is left out, which can move the gradients at and beside Hf. In our tests it moved some heavy elements' by next to nothing, and Bi's in Bi₂Se₃ by over half."], "caution": "Some of these results are doubtful; see the notes after them.", "structure": {"cell": {"a": 3.403, "c": 6.548}, "sites": [["Hf", "2g", 0, 0, 0.2505], ["Nb", "1c", 0.5, 0.5, 0], ["Zn", "1d", 0.5, 0.5, 0.5]], "relaxed_in": "r²SCAN", "starting_structure": "a calculated one from the Alexandria database"}, "values": {"sites": {"Hf": {"Vzz_1e21_V_per_m2": 8.39, "asymmetry": 0.0, "isotope": "177Hf", "quadrupole_coupling_size_MHz": 684, "highest_NQR_line_MHz": 147}, "Nb": {"Vzz_1e21_V_per_m2": 7.83, "asymmetry": 0.0, "Vzz_axis": "along c", "isotope": "93Nb", "quadrupole_coupling_size_MHz": 60.6, "highest_NQR_line_MHz": 10.1}, "Zn": {"Vzz_1e21_V_per_m2": -2.66, "asymmetry": 0.0, "isotope": "67Zn", "quadrupole_coupling_size_MHz": 7.85, "highest_NQR_line_MHz": 2.36}}}, "ground_state": {"method": "r²SCAN", "program": "dft", "energy_above_hull_meV_per_atom": 70, "magnetic_order": "none"}, "notes_on_the_results": {"notes": ["By Löwdin's projections, Nb's d orbitals hold 4.55 electrons, and dxy + dx²−y² − (dxz + dyz)/2 − dz² is −0.05, with z along the axis of Vzz. These counts move charge from anions to cations, so they compare only between sites with like neighbours, and to about 0.03 electron. A positive imbalance makes Vzz more positive, but uneven p orbitals, which aren't counted, often outweigh it.", "At Hf and Zn, a coarser mesh of k-points may change the gradient by up to a quarter, or by 0.04 × 10²¹ V/m² where it is small."]}, "run_times": {"this_property": ["r²SCAN single point with electric field gradients (4 atoms, 12,696 k-points): 11 s on 16 vCPUs (AMD EPYC).", "r²SCAN single point with electric field gradients (4 atoms, 5,202 k-points): 19 s on 4 vCPUs (AMD EPYC).", "r²SCAN single point (4 atoms, 2,744 k-points): 15 s on 4 vCPUs (AMD EPYC).", "Together these used 5.2 vCPU-minutes."]}}